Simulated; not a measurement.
{"formula": "K2Ce2CoO6", "space_group": "C2/m", "property": "effective masses", "method": {"name": "r²SCAN+U without spin–orbit coupling or phonons, as the bare bands' conductivity masses, averaged over each edge's carriers at 300 K", "program": "The DFT code and BoltzTraP2 26.3.1"}, "notes": ["A carrier's mass is the harmonic mean over directions.", "The distance to the next band is the least at one k-point, among the states within 0.1 eV of the edge.", "A density-of-states mass is that of one band with both spins which would hold as many carriers.", "The moments are held in their order, which a real crystal may have lost at 300 K. Another order, even of nearly the same energy, can halve or double a heavy mass.", "Values are capped at 50 mₑ. A heavier mass is only rough, and the interpolation's noise can make it far too light.", "These masses can depend strongly on the U, and with the same U two codes differed by a quarter in one of our tests. Real carriers in such a crystal may hop as small polarons, which are left out.", "Coordinates of k are in the reciprocal axes of the conventional cell.", "The remaining notes are on the crystal's structure and ground state.", "In our tests on oxides, the gap in r²SCAN with a U missed measured ones by 0.5 eV on average, and was about as often too wide as too narrow.", "r²SCAN+U can choose the wrong magnetic order, or give one to a crystal that really has none."], "caution": "Some of these results are doubtful; see the notes after them.", "values": {"electron_mass_mₑ": 25, "electron_masses_by_direction_mₑ": {"along b": 16, "along a": 19, "normal to the ab plane": "over 50"}, "electron_density_of_states_mass_mₑ": 16, "effective_density_of_conduction_states_at_300_K_per_cm3": 1.6e+21, "conduction_bottom_at": "zone-boundary point k = (0, 0, 0.5)", "distance_to_the_next_conduction_band_of_its_spin_eV": 0.02, "distance_to_the_conduction_bottom_of_the_other_spin_eV": 0.01, "hole_mass_mₑ": 7.5, "hole_masses_by_direction_mₑ": {"at 5° from a": 3.4, "at 5° from the normal to the ab plane": 18, "along b": 19}, "hole_density_of_states_mass_mₑ": 4.3, "effective_density_of_valence_states_at_300_K_per_cm3": 2.2e+20, "valence_top_at": "Γ", "distance_to_the_next_valence_band_of_its_spin_eV": 0.27, "distance_to_the_valence_top_of_the_other_spin_eV": 0.13}, "structure": {"cell": {"a": 5.837, "b": 10.515, "c": 6.442, "beta": 104.66}, "sites": [["K", "4g", 0, 0.1528, 0], ["Ce", "4h", 0, 0.3359, 0.5], ["Co", "2c", 0, 0, 0.5], ["O", "4i", 0.2555, 0, 0.3392], ["O", "8j", 0.22, 0.1786, 0.6813]], "relaxed_in": "r²SCAN+U (U = 1 eV on Ce and 2.3 eV on Co)", "starting_structure": "a calculated one from the Alexandria database"}, "ground_state": {"method": "r²SCAN+U", "program": "dft", "energy_above_hull_meV_per_atom": 113, "magnetic_order": "ferromagnetic", "kind_of_order_is_decided_in_this_method": false}, "notes_on_the_results": {"notes": ["Electrons, whose edge lies at the zone-boundary point k = (0, 0, 0.5): 15.6 mₑ along b, 19.3 along a and 360 normal to the ab plane, with a harmonic mean of 25.3. Their density-of-states mass, that of one band with both spins which would hold as many carriers as all their valleys do, is 16.1 mₑ. At the edge's own wavevector, the next band of its spin lies 0.21 eV higher. Among the states within 0.1 eV of the edge, that vertical distance falls to about 0.02 eV. The other spin's edge lies about 0.01 eV higher.", "The conduction band may be cerium's 4f, which r²SCAN misplaces.", "The remaining notes are on the crystal's structure and ground state.", "The magnetic order is undecided, since the lowest states are too close to rank with confidence."], "on_the_method": {"known_error": "We have no test on magnets or on bands as narrow as its electrons' and holes', whose masses depend strongly on the functional and the U, and whose real carriers often hop as small polarons."}}, "run_times": {"this_property": ["r²SCAN+U single point with band energies, 4 runs (11 atoms, 240 k-points, spin-polarised): from 38 s (bands at 173 k-points) to 75 s (bands at 320 k-points) on 16 vCPUs (Intel Xeon), summing to 4.1 min.", "BoltzTraP2, band interpolation and Boltzmann transport (11 atoms, 23 bands, 225 irreducible k-points): 8 s on 4 vCPUs (AMD EPYC).", "Together these used 66 vCPU-minutes."]}}